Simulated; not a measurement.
{"material": "amorphous Y₀.₆Hf₀.₄O₁.₇ on Ge", "family": "amorphous insulators on silicon, germanium and other cubic channels", "design": {"channel": "Ge", "host": "Y", "guest": "Hf", "share": 0.4, "nitrogen": 0}, "what": "one periodic stack of amorphous Y₀.₆Hf₀.₄O₁.₇ and Ge(001), with two interfaces", "formula": "Hf17Y26Ge88O89", "method": "A stack is periodic, with two abrupt interfaces on Ge(001), and has no native oxide, interlayer, hydrogen or fixed charge. The insulator has just enough extra anions to take the electrons of the faces' cut bonds. The insulator was melted and quenched between the faces by the learned potential PET-MAD, with every mass set to 25 u, under restraints that keep the channel whole, its back bonds free of anions, the anions apart and the film unpolarised. Then r²SCAN relaxed it for up to about eight steps at one k-point, with the channel's inner planes held, and lined up the two sides by the potentials at their atoms. The insulator's edges are medians over 6 cells of the glass alone, which PET-MAD quenched and r²SCAN relaxed. They are from PBE0 with 1/ε∞ of exact exchange, in one snapshot of PET-MAD's zero-point and 300 K vibrations. The channel's edges are HSE06's at r²SCAN's lattice, with the valence edge raised as spin–orbit coupling raises r²SCAN's. The code is our DFT code, but for the channel's lattice and spin–orbit shift and the glass's ε∞, which are VASP's.", "check_against_measurements": {"summary": "This method failed its check, against internal photoemission from one group on 12 channels and photoemission from seven groups on silicon. Between channels, a change in the insulator's conduction edge over the channel's valence edge was 0.68 eV off (root mean square), where 0.5 was allowed and predicting no change gives 0.70. A change of insulator was 0.69 eV off for electrons, against 0.64, and 0.87 for holes, against 0.92. Without silica, both were about twice as far off as predicting no change. Against internal photoemission, the conduction edges of insulators other than silica lay 0.5 eV too low on silicon, on average, and 0.5 eV too high on germanium. Barriers for holes were 0.7 eV too high on average, and Al₂O₃'s and HfO₂'s on silicon 0.9 to 2.3 eV too high. Nine of the alloy channels weren't compared, SiGe among them. The channel's gap, which the barrier for electrons subtracts, is unchecked, as are the density, the permittivity and the bonds.", "properties": {}}, "caveats": ["The potential feels no long-range field, and it sets where the ions near the interface end up, and so the interface's dipole. Melting eight pairs again in r²SCAN moved their mean barriers by up to 0.7 eV, and the standard errors leave that out.", "A stack has a gap if r²SCAN gives it over 0.3 eV at its one k-point. The others are averaged in, and the mean is unsound if they are the majority.", "By our own rule, a cell is partly crystallised if its cations' strongest Bragg peak is over half a perfect crystal's. Glassy ones have 0.15 to 0.4 of it, and some lie between.", "The hybrid's gaps of these glasses can miss those of real films by about 2 eV either way. Silica's is 9.9 eV against a measured 8.9 (Afanas'ev and Stesmans, 2000)."], "this_stack": {"electron_barrier_ev": 3.011, "hole_barrier_ev": 2.367, "r2scan_gap_at_one_k_point_ev": 0.861}, "mean_of_all_stacks": {"electron_barrier_ev": 2.687, "hole_barrier_ev": 2.691, "percent_with_a_gap": 90.0}, "partly_crystallised": false, "strongest_bragg_peak_of_the_cations": 0.285, "mean_atom_of_the_channel_faces": {"bonds_to_insulator_anions": 2.0, "bonds_to_insulator_cations": 0.062, "bonds_along_the_face": 0.0, "share_with_under_four_bonds": 0.062}, "largest_force_left_ev_angstrom": 0.617, "quench_ps": 13.8, "structure_from_learned_potential": {"lattice_angstrom": [[11.361, 0.0, 0.0], [0.0, 11.361, 0.0], [0.0, 0.0, 30.909]], "sites_fractional": [["Ge", 0.9656, 0.9871, 0.4635], ["Ge", 0.2495, 0.2534, 0.4582], ["Ge", 0.0134, 0.5303, 0.4597], ["Ge", 0.2302, 0.7436, 0.4567], ["Ge", 0.5163, 0.0256, 0.4586], ["Ge", 0.7329, 0.2398, 0.4512], ["Ge", 0.4684, 0.4502, 0.4679], ["Ge", 0.7597, 0.7614, 0.4643], ["Ge", 0.1235, 0.3832, 0.4153], ["Ge", 0.3739, 0.1289, 0.4123], ["Ge", 0.1138, 0.8818, 0.4146], ["Ge", 0.3758, 0.6149, 0.4203], ["Ge", 0.6094, 0.3755, 0.4115], ["Ge", 0.8749, 0.1242, 0.4109], ["Ge", 0.6187, 0.8697, 0.4171], ["Ge", 0.8715, 0.6334, 0.4136], ["Ge", 0.0029, 0.2531, 0.3687], ["Ge", 0.2476, 0.0006, 0.3689], ["Ge", 0.9979, 0.7524, 0.3672], ["Ge", 0.2515, 0.5014, 0.369], ["Ge", 0.4961, 0.248, 0.3652], ["Ge", 0.7459, 0.9944, 0.3684], ["Ge", 0.4969, 0.7437, 0.371], ["Ge", 0.7473, 0.5012, 0.3691], ["Ge", 0.125, 0.125, 0.3216], ["Ge", 0.375, 0.375, 0.3216], ["Ge", 0.125, 0.625, 0.3216], ["Ge", 0.375, 0.875, 0.3216], ["Ge", 0.625, 0.125, 0.3216], ["Ge", 0.875, 0.375, 0.3216], ["Ge", 0.625, 0.625, 0.3216], ["Ge", 0.875, 0.875, 0.3216], ["Ge", 0.0, 0.0, 0.2757], ["Ge", 0.25, 0.25, 0.2757], ["Ge", 0.0, 0.5, 0.2757], ["Ge", 0.25, 0.75, 0.2757], ["Ge", 0.5, 0.0, 0.2757], ["Ge", 0.75, 0.25, 0.2757], ["Ge", 0.5, 0.5, 0.2757], ["Ge", 0.75, 0.75, 0.2757], ["Ge", 0.125, 0.375, 0.2297], ["Ge", 0.375, 0.125, 0.2297], ["Ge", 0.125, 0.875, 0.2297], ["Ge", 0.375, 0.625, 0.2297], ["Ge", 0.625, 0.375, 0.2297], ["Ge", 0.875, 0.125, 0.2297], ["Ge", 0.625, 0.875, 0.2297], ["Ge", 0.875, 0.625, 0.2297], ["Ge", 0.0, 0.25, 0.1838], ["Ge", 0.25, 0.0, 0.1838], ["Ge", 0.0, 0.75, 0.1838], ["Ge", 0.25, 0.5, 0.1838], ["Ge", 0.5, 0.25, 0.1838], ["Ge", 0.75, 0.0, 0.1838], ["Ge", 0.5, 0.75, 0.1838], ["Ge", 0.75, 0.5, 0.1838], ["Ge", 0.125, 0.125, 0.1378], ["Ge", 0.375, 0.375, 0.1378], ["Ge", 0.125, 0.625, 0.1378], ["Ge", 0.375, 0.875, 0.1378], ["Ge", 0.625, 0.125, 0.1378], ["Ge", 0.875, 0.375, 0.1378], ["Ge", 0.625, 0.625, 0.1378], ["Ge", 0.875, 0.875, 0.1378], ["Ge", 0.9974, 0.0049, 0.0911], ["Ge", 0.248, 0.2571, 0.0919], ["Ge", 0.0048, 0.5035, 0.0917], ["Ge", 0.2579, 0.7439, 0.0895], ["Ge", 0.499, 0.0019, 0.0895], ["Ge", 0.7442, 0.2531, 0.0902], ["Ge", 0.4993, 0.5065, 0.0888], ["Ge", 0.7456, 0.7512, 0.0923], ["Ge", 0.1409, 0.3928, 0.0429], ["Ge", 0.378, 0.1406, 0.0466], ["Ge", 0.1353, 0.8831, 0.0488], ["Ge", 0.3953, 0.6401, 0.0364], ["Ge", 0.6359, 0.3918, 0.0423], ["Ge", 0.872, 0.1326, 0.0436], ["Ge", 0.6263, 0.8749, 0.0436], ["Ge", 0.8709, 0.6249, 0.0485], ["Ge", 0.0067, 0.2666, 0.0015], ["Ge", 0.2246, 0.0413, 0.0048], ["Ge", 0.9849, 0.7774, 0.0099], ["Ge", 0.2935, 0.4875, 0.9875], ["Ge", 0.4915, 0.2786, 0.9997], ["Ge", 0.7726, 0.9809, 0.9971], ["Ge", 0.5642, 0.7417, 0.982], ["Ge", 0.8305, 0.4411, 0.0044], ["O", 0.8667, 0.8819, 0.6414], ["O", 0.7088, 0.6157, 0.8899], ["O", 0.017, 0.5018, 0.6527], ["O", 0.2719, 0.0269, 0.9513], ["Hf", 0.5389, 0.6984, 0.8905], ["O", 0.7858, 0.2985, 0.499], ["O", 0.2843, 0.22, 0.8772], ["O", 0.2093, 0.693, 0.6769], ["O", 0.2337, 0.9698, 0.8654], ["O", 0.5407, 0.2965, 0.8664], ["O", 0.8151, 0.6703, 0.8086], ["Y", 0.0976, 0.3153, 0.7964], ["Y", 0.2717, 0.5232, 0.6427], ["O", 0.7232, 0.0085, 0.944], ["Hf", 0.8822, 0.5262, 0.7735], ["O", 0.4037, 0.4927, 0.7041], ["Hf", 0.7913, 0.2627, 0.6034], ["Y", 0.7264, 0.8217, 0.6934], ["O", 0.3363, 0.9469, 0.7838], ["Hf", 0.2722, 0.7997, 0.8116], ["O", 0.1683, 0.4066, 0.7355], ["Hf", 0.3043, 0.4944, 0.7636], ["O", 0.3234, 0.6642, 0.7765], ["O", 0.0826, 0.9201, 0.6859], ["Hf", 0.1426, 0.6631, 0.9164], ["O", 0.2269, 0.1693, 0.789], ["O", 0.7586, 0.1867, 0.7785], ["O", 0.5519, 0.448, 0.5156], ["O", 0.0951, 0.0719, 0.6094], ["O", 0.4575, 0.4253, 0.7838], ["O", 0.2408, 0.5173, 0.9325], ["O", 0.361, 0.3398, 0.4886], ["O", 0.731, 0.6819, 0.5119], ["O", 0.4846, 0.1149, 0.8025], ["O", 0.0436, 0.2659, 0.865], ["O", 0.9888, 0.5739, 0.893], ["O", 0.1914, 0.8558, 0.5897], ["Y", 0.2529, 0.1573, 0.6425], ["Y", 0.2566, 0.8672, 0.6546], ["O", 0.8464, 0.9213, 0.8217], ["O", 0.8427, 0.4842, 0.949], ["Y", 0.7922, 0.7781, 0.5867], ["O", 0.9859, 0.1125, 0.7838], ["O", 0.9344, 0.4198, 0.8246], ["Hf", 0.3473, 0.9017, 0.9126], ["O", 0.1543, 0.7268, 0.8569], ["O", 0.9931, 0.2946, 0.5669], ["O", 0.95, 0.672, 0.5756], ["O", 0.6434, 0.1986, 0.5661], ["Y", 0.6668, 0.4563, 0.8577], ["Y", 0.5088, 0.3432, 0.668], ["O", 0.7949, 0.4435, 0.5875], ["O", 0.4611, 0.0098, 0.5099], ["O", 0.4403, 0.2006, 0.6264], ["O", 0.3092, 0.0297, 0.6971], ["Y", 0.1246, 0.7196, 0.5526], ["Y", 0.769, 0.2629, 0.7108], ["Y", 0.0366, 0.7343, 0.7167], ["Hf", 0.333, 0.0931, 0.8328], ["Hf", 0.9497, 0.4006, 0.8942], ["Hf", 0.8399, 0.6598, 0.9287], ["Y", 0.3571, 0.4008, 0.8749], ["O", 0.4922, 0.5447, 0.8649], ["O", 0.7005, 0.4521, 0.7872], ["O", 0.3859, 0.3674, 0.9692], ["Hf", 0.9625, 0.0252, 0.6523], ["O", 0.2016, 0.344, 0.6473], ["O", 0.263, 0.1687, 0.565], ["O", 0.8631, 0.1038, 0.5961], ["O", 0.89, 0.3087, 0.6559], ["O", 0.6733, 0.2305, 0.6485], ["Hf", 0.7066, 0.8096, 0.7999], ["O", 0.722, 0.7304, 0.9699], ["O", 0.9015, 0.894, 0.9853], ["O", 0.9292, 0.3768, 0.7368], ["O", 0.7169, 0.6869, 0.6398], ["O", 0.5033, 0.8392, 0.9406], ["Hf", 0.0543, 0.3471, 0.6868], ["Y", 0.5685, 0.0475, 0.6207], ["Y", 0.4446, 0.2974, 0.5638], ["O", 0.6232, 0.7265, 0.7501], ["O", 0.8787, 0.8546, 0.7403], ["O", 0.3936, 0.7823, 0.8636], ["Y", 0.5753, 0.2682, 0.7891], ["O", 0.6685, 0.4418, 0.694], ["Y", 0.9839, 0.7634, 0.824], ["O", 0.4537, 0.0404, 0.8874], ["O", 0.9445, 0.4954, 0.508], ["O", 0.8979, 0.7951, 0.8927], ["O", 0.0852, 0.1678, 0.691], ["Y", 0.4881, 0.0252, 0.7363], ["O", 0.0301, 0.6221, 0.7757], ["O", 0.4304, 0.4337, 0.61], ["O", 0.8457, 0.8881, 0.4825], ["O", 0.1082, 0.1374, 0.9874], ["O", 0.1868, 0.5601, 0.5795], ["O", 0.2424, 0.7834, 0.942], ["Y", 0.1229, 0.1358, 0.9098], ["O", 0.0146, 0.6899, 0.9634], ["Y", 0.7559, 0.0611, 0.535], ["O", 0.7153, 0.0898, 0.864], ["Y", 0.1566, 0.0314, 0.7455], ["O", 0.6484, 0.1125, 0.4711], ["Hf", 0.0804, 0.1574, 0.5522], ["O", 0.5845, 0.9478, 0.6793], ["O", 0.0167, 0.3007, 0.9453], ["Y", 0.0123, 0.4801, 0.5814], ["O", 0.9482, 0.0551, 0.89], ["O", 0.5178, 0.6193, 0.9505], ["O", 0.2604, 0.8131, 0.5058], ["O", 0.2373, 0.4345, 0.8216], ["O", 0.8602, 0.6243, 0.7156], ["Hf", 0.8425, 0.0215, 0.7612], ["Y", 0.8146, 0.5293, 0.6585], ["O", 0.9704, 0.0442, 0.5171], ["Y", 0.8709, 0.1881, 0.8398], ["O", 0.5479, 0.2145, 0.723], ["Hf", 0.5821, 0.1473, 0.8992], ["O", 0.1531, 0.1694, 0.4889], ["O", 0.7939, 0.3266, 0.8838], ["O", 0.3936, 0.9637, 0.6114], ["O", 0.5665, 0.2034, 0.9595], ["O", 0.1187, 0.8468, 0.7777], ["O", 0.6705, 0.9558, 0.7628], ["O", 0.8476, 0.0808, 0.6995], ["Y", 0.5739, 0.546, 0.7431], ["O", 0.6435, 0.8242, 0.859], ["Hf", 0.8122, 0.9498, 0.8892], ["O", 0.678, 0.9334, 0.5725], ["Y", 0.3125, 0.9698, 0.5512], ["Y", 0.7486, 0.4816, 0.5221], ["O", 0.1166, 0.6435, 0.4787]]}, "structure_after_r2scan": {"lattice_angstrom": [[11.361, 0.0, 0.0], [0.0, 11.361, 0.0], [0.0, 0.0, 30.909]], "sites_fractional": [["Ge", 0.9729, 0.9777, 0.4612], ["Ge", 0.2555, 0.2516, 0.4573], ["Ge", 0.0192, 0.522, 0.4596], ["Ge", 0.2326, 0.7373, 0.4557], ["Ge", 0.5217, 0.0191, 0.4609], ["Ge", 0.7349, 0.2305, 0.4507], ["Ge", 0.4771, 0.4444, 0.4669], ["Ge", 0.7673, 0.753, 0.4638], ["Ge", 0.1277, 0.3784, 0.4147], ["Ge", 0.3788, 0.1222, 0.4137], ["Ge", 0.1191, 0.874, 0.4132], ["Ge", 0.3795, 0.6115, 0.4206], ["Ge", 0.6127, 0.3665, 0.4108], ["Ge", 0.8783, 0.1188, 0.4111], ["Ge", 0.6216, 0.8642, 0.4186], ["Ge", 0.877, 0.6256, 0.4136], ["Ge", 0.0028, 0.251, 0.3681], ["Ge", 0.2489, 0.9996, 0.3683], ["Ge", 0.9973, 0.7496, 0.3663], ["Ge", 0.2523, 0.5009, 0.3685], ["Ge", 0.4937, 0.2446, 0.3647], ["Ge", 0.7457, 0.9922, 0.3687], ["Ge", 0.4978, 0.7431, 0.3706], ["Ge", 0.747, 0.4989, 0.3687], ["Ge", 0.125, 0.125, 0.3216], ["Ge", 0.375, 0.375, 0.3216], ["Ge", 0.125, 0.625, 0.3216], ["Ge", 0.375, 0.875, 0.3216], ["Ge", 0.625, 0.125, 0.3216], ["Ge", 0.875, 0.375, 0.3216], ["Ge", 0.625, 0.625, 0.3216], ["Ge", 0.875, 0.875, 0.3216], ["Ge", 0.0, 0.0, 0.2757], ["Ge", 0.25, 0.25, 0.2757], ["Ge", 0.0, 0.5, 0.2757], ["Ge", 0.25, 0.75, 0.2757], ["Ge", 0.5, 0.0, 0.2757], ["Ge", 0.75, 0.25, 0.2757], ["Ge", 0.5, 0.5, 0.2757], ["Ge", 0.75, 0.75, 0.2757], ["Ge", 0.125, 0.375, 0.2297], ["Ge", 0.375, 0.125, 0.2297], ["Ge", 0.125, 0.875, 0.2297], ["Ge", 0.375, 0.625, 0.2297], ["Ge", 0.625, 0.375, 0.2297], ["Ge", 0.875, 0.125, 0.2297], ["Ge", 0.625, 0.875, 0.2297], ["Ge", 0.875, 0.625, 0.2297], ["Ge", 0.0, 0.25, 0.1838], ["Ge", 0.25, 0.0, 0.1838], ["Ge", 0.0, 0.75, 0.1838], ["Ge", 0.25, 0.5, 0.1838], ["Ge", 0.5, 0.25, 0.1838], ["Ge", 0.75, 0.0, 0.1838], ["Ge", 0.5, 0.75, 0.1838], ["Ge", 0.75, 0.5, 0.1838], ["Ge", 0.125, 0.125, 0.1378], ["Ge", 0.375, 0.375, 0.1378], ["Ge", 0.125, 0.625, 0.1378], ["Ge", 0.375, 0.875, 0.1378], ["Ge", 0.625, 0.125, 0.1378], ["Ge", 0.875, 0.375, 0.1378], ["Ge", 0.625, 0.625, 0.1378], ["Ge", 0.875, 0.875, 0.1378], ["Ge", 0.9982, 0.0039, 0.0906], ["Ge", 0.2477, 0.2559, 0.0919], ["Ge", 0.008, 0.4977, 0.091], ["Ge", 0.2594, 0.7391, 0.0899], ["Ge", 0.5022, 0.9976, 0.0904], ["Ge", 0.7514, 0.2477, 0.0909], ["Ge", 0.4954, 0.5071, 0.0898], ["Ge", 0.7455, 0.7532, 0.094], ["Ge", 0.1425, 0.3875, 0.0401], ["Ge", 0.3785, 0.1336, 0.0485], ["Ge", 0.135, 0.8759, 0.0495], ["Ge", 0.4003, 0.641, 0.0347], ["Ge", 0.6221, 0.3748, 0.0472], ["Ge", 0.8745, 0.1308, 0.0407], ["Ge", 0.6293, 0.8709, 0.043], ["Ge", 0.879, 0.6345, 0.0519], ["Ge", 0.0279, 0.2427, 0.9991], ["Ge", 0.236, 0.0243, 0.0066], ["Ge", 0.9852, 0.7792, 0.0077], ["Ge", 0.3021, 0.4795, 0.9878], ["Ge", 0.4903, 0.2634, 1.0], ["Ge", 0.7729, 0.9771, 0.9967], ["Ge", 0.576, 0.7285, 0.984], ["Ge", 0.7749, 0.4872, 0.0102], ["O", 0.8847, 0.8602, 0.6426], ["O", 0.7194, 0.5854, 0.8919], ["O", 0.0391, 0.4806, 0.6531], ["O", 0.2877, 0.0057, 0.9539], ["Hf", 0.5501, 0.6732, 0.8932], ["O", 0.7918, 0.3005, 0.4957], ["O", 0.2954, 0.1931, 0.8782], ["O", 0.228, 0.6693, 0.6793], ["O", 0.2418, 0.9492, 0.868], ["O", 0.5532, 0.2697, 0.8688], ["O", 0.8291, 0.6498, 0.8082], ["Y", 0.1107, 0.2898, 0.7946], ["Y", 0.2824, 0.5028, 0.6438], ["O", 0.7192, 0.9973, 0.9432], ["Hf", 0.9002, 0.5049, 0.7735], ["O", 0.4235, 0.4675, 0.7063], ["Hf", 0.8125, 0.2426, 0.6032], ["Y", 0.7394, 0.8019, 0.6934], ["O", 0.3528, 0.9191, 0.7869], ["Hf", 0.2846, 0.7722, 0.8129], ["O", 0.1882, 0.3815, 0.7354], ["Hf", 0.3238, 0.4671, 0.7652], ["O", 0.3379, 0.6367, 0.7792], ["O", 0.1024, 0.895, 0.6848], ["Hf", 0.1475, 0.6478, 0.9175], ["O", 0.24, 0.1417, 0.7892], ["O", 0.7743, 0.1593, 0.7784], ["O", 0.5583, 0.4447, 0.5152], ["O", 0.1228, 0.0356, 0.6047], ["O", 0.4799, 0.4026, 0.7867], ["O", 0.2482, 0.5041, 0.9331], ["O", 0.3667, 0.3378, 0.4878], ["O", 0.7447, 0.6739, 0.5122], ["O", 0.4965, 0.0918, 0.8021], ["O", 0.0541, 0.2314, 0.8625], ["O", 0.9957, 0.5433, 0.9014], ["O", 0.2307, 0.8138, 0.5916], ["Y", 0.2738, 0.1322, 0.6416], ["Y", 0.2794, 0.8429, 0.6565], ["O", 0.852, 0.9046, 0.823], ["O", 0.84, 0.4631, 0.9614], ["Y", 0.8069, 0.7606, 0.5877], ["O", 0.001, 0.0818, 0.7832], ["O", 0.968, 0.4104, 0.8251], ["Hf", 0.3571, 0.8788, 0.914], ["O", 0.1579, 0.7063, 0.8576], ["O", 0.0018, 0.2757, 0.5704], ["O", 0.9666, 0.6567, 0.577], ["O", 0.6753, 0.1791, 0.5657], ["Y", 0.6731, 0.43, 0.8579], ["Y", 0.5264, 0.3235, 0.6675], ["O", 0.8096, 0.4255, 0.588], ["O", 0.4636, 0.0026, 0.512], ["O", 0.4584, 0.1887, 0.6239], ["O", 0.3266, 0.008, 0.6989], ["Y", 0.1421, 0.6975, 0.5525], ["Y", 0.7854, 0.2408, 0.711], ["Y", 0.0534, 0.7092, 0.715], ["Hf", 0.3462, 0.0669, 0.8328], ["Hf", 0.9688, 0.3712, 0.8897], ["Hf", 0.8523, 0.6355, 0.9281], ["Y", 0.3687, 0.3727, 0.8768], ["O", 0.5007, 0.5201, 0.869], ["O", 0.7223, 0.4278, 0.7882], ["O", 0.3907, 0.356, 0.9695], ["Hf", 0.9847, 0.0041, 0.6507], ["O", 0.2227, 0.3196, 0.6491], ["O", 0.2745, 0.1637, 0.5651], ["O", 0.8898, 0.0831, 0.5967], ["O", 0.904, 0.2958, 0.6574], ["O", 0.6916, 0.2068, 0.6484], ["Hf", 0.7176, 0.7859, 0.7998], ["O", 0.7349, 0.713, 0.9707], ["O", 0.9017, 0.893, 0.9818], ["O", 0.9527, 0.3493, 0.7395], ["O", 0.7318, 0.6673, 0.6403], ["O", 0.514, 0.8177, 0.9412], ["Hf", 0.0719, 0.3248, 0.6863], ["Y", 0.5852, 0.0342, 0.6197], ["Y", 0.4397, 0.2909, 0.5636], ["O", 0.6374, 0.7017, 0.75], ["O", 0.895, 0.8275, 0.7428], ["O", 0.4018, 0.7554, 0.8664], ["Y", 0.5934, 0.2404, 0.7901], ["O", 0.6867, 0.4187, 0.6941], ["Y", 0.9946, 0.7515, 0.8203], ["O", 0.4648, 0.015, 0.8881], ["O", 0.9548, 0.4846, 0.5087], ["O", 0.9044, 0.7684, 0.8913], ["O", 0.0967, 0.1411, 0.6866], ["Y", 0.5033, 0.003, 0.7359], ["O", 0.0453, 0.6049, 0.775], ["O", 0.4424, 0.4225, 0.6115], ["O", 0.8522, 0.8818, 0.4812], ["O", 0.118, 0.1156, 0.9865], ["O", 0.1994, 0.5343, 0.5788], ["O", 0.2489, 0.7646, 0.9443], ["Y", 0.1368, 0.1031, 0.9079], ["O", 0.0186, 0.6847, 0.964], ["Y", 0.775, 0.0409, 0.534], ["O", 0.7225, 0.0651, 0.8647], ["Y", 0.1715, 0.0046, 0.7454], ["O", 0.6552, 0.1036, 0.4736], ["Hf", 0.0927, 0.1433, 0.5521], ["O", 0.5977, 0.9273, 0.6776], ["O", 0.0257, 0.2793, 0.944], ["Y", 0.0229, 0.4639, 0.5808], ["O", 0.955, 0.0244, 0.8922], ["O", 0.5358, 0.5986, 0.9551], ["O", 0.2577, 0.8107, 0.5045], ["O", 0.255, 0.4036, 0.8219], ["O", 0.8774, 0.5975, 0.7157], ["Hf", 0.8567, 0.997, 0.7592], ["Y", 0.8295, 0.5078, 0.6583], ["O", 0.9856, 0.0317, 0.5153], ["Y", 0.884, 0.1487, 0.8399], ["O", 0.5657, 0.1933, 0.7234], ["Hf", 0.5928, 0.1195, 0.9024], ["O", 0.158, 0.1765, 0.4906], ["O", 0.8122, 0.3063, 0.8806], ["O", 0.4006, 0.9636, 0.6134], ["O", 0.5705, 0.1872, 0.9618], ["O", 0.1369, 0.8245, 0.777], ["O", 0.685, 0.9294, 0.7604], ["O", 0.8661, 0.0565, 0.6985], ["Y", 0.5927, 0.5199, 0.7437], ["O", 0.6541, 0.796, 0.8597], ["Hf", 0.816, 0.9227, 0.8906], ["O", 0.6955, 0.9176, 0.5732], ["Y", 0.3165, 0.9551, 0.5534], ["Y", 0.7562, 0.4722, 0.5234], ["O", 0.1229, 0.6346, 0.4782]]}, "definitions": "The barrier for holes is the channel's valence edge less the insulator's, and that for electrons is the insulator's conduction edge less the channel's. By our own rule, the glass's valence edge passes over one filled level for every 20 anions, which in oxides usually puts it 0.2 to 0.7 eV under the highest, and with nitrogen can put it further. Its conduction edge passes over up to as many empty levels that are spread over fewer than ten atoms.", "run_times": ["r²SCAN and HSE06 on the channel's crystal in our DFT code (8 atoms): 44 s on 16 vCPUs (Intel Xeon).", "melt, quench and vibrations of the glass with PET-MAD, 6 runs (100 atoms): 817 to 2,435 s each on 4 vCPUs (AMD EPYC, Intel Xeon).", "r²SCAN relaxation of the glass in our DFT code, 6 runs (100 atoms): 162 to 617 s each on 16 vCPUs (AMD EPYC, Intel Xeon).", "levels of the glass in our DFT code, once with HSE06 and twice with dielectric-dependent PBE0, 6 runs (100 atoms): 438 to 1,400 s each on 16 vCPUs (AMD EPYC, Intel Xeon).", "melt and quench of the insulator on the channel with PET-MAD, 10 runs (220 atoms): 492 to 1,293 s each on 16 vCPUs (AMD EPYC, Intel Xeon).", "r²SCAN relaxation of the stack in our DFT code, 10 runs (220 atoms): 246 to 796 s each on 16 vCPUs (AMD EPYC, Intel Xeon)."]}